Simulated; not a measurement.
{"formula": "Cs2RbAlCl6", "space_group": "Fm-3m", "property": "effective masses", "method": {"name": "r²SCAN+rVV10 without spin–orbit coupling or phonons, as the bare bands' conductivity masses, averaged over each edge's carriers at 300 K", "program": "The DFT code and BoltzTraP2 26.3.1", "known_error": "We have no test on bands as narrow as its holes', whose masses depend strongly on the functional, and whose real carriers often hop as small polarons, while in our tests the electrons' masses of 12 semiconductors were 8% off HSE06's."}, "notes": ["The distance to the next band is the least at one k-point, among the states within 0.1 eV of the edge.", "Spin–orbit coupling splits a degenerate valence top, and in our tests on nine cubic crystals made the holes' density-of-states mass 1.8 times lighter.", "The remaining notes are on the crystal's structure and ground state.", "The gap of a halide in r²SCAN+rVV10 is typically 25 to 35% too narrow, by our tests."], "values": {"electron_mass_mₑ": 0.42, "electron_density_of_states_mass_mₑ": 0.41, "effective_density_of_conduction_states_at_300_K_per_cm3": 6.6e+18, "conduction_bottom_at": "Γ", "distance_to_the_next_conduction_band_eV": 0.89, "hole_mass_mₑ": 3.7, "hole_density_of_states_mass_mₑ": 12, "effective_density_of_valence_states_at_300_K_per_cm3": 1e+21, "valence_top_at": "Γ", "distance_to_the_next_valence_band_eV": 0.0}, "structure": {"cell": {"a": 10.733}, "sites": [["Cs", "8c", 0.25, 0.25, 0.25], ["Rb", "4a", 0, 0, 0], ["Al", "4b", 0.5, 0.5, 0.5], ["Cl", "24e", 0.2833, 0, 0]], "relaxed_in": "r²SCAN+rVV10", "starting_structure": "a calculated one from the Open Quantum Materials Database"}, "ground_state": {"method": "r²SCAN+rVV10", "program": "dft", "energy_above_hull_meV_per_atom": 15, "magnetic_order": "none"}, "notes_on_the_results": {"notes": ["Three bands meet at the valence top, to within 5 meV."]}, "run_times": {"this_property": ["r²SCAN+rVV10 single point with band energies, 2 runs (10 atoms, 3×3×3 k-mesh): 6 s (bands at 5 k-points) and 9 s (bands at 16 k-points) on 4 vCPUs (Intel Xeon).", "r²SCAN+rVV10 single point with band energies, 4 runs (10 atoms, 3×3×3 k-mesh): from 4 s (bands at 73 k-points) to 18 s (bands at 320 k-points) on 16 vCPUs, summing to 44 s.", "BoltzTraP2, band interpolation and Boltzmann transport (10 atoms, 7 bands, 150 irreducible k-points): 6 s on 4 vCPUs (AMD EPYC).", "Together these used 13 vCPU-minutes."]}}